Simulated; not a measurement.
{"formula": "LaIrBr", "space_group": "P-3m1", "property": "electric field gradients and quadrupole couplings", "method": {"name": "r²SCAN+rVV10", "program": "dft", "known_error": "These runs use's own PAW data, which differ from the ground state's."}, "notes": ["The gradients are for atoms at rest. Vzz is the tensor's principal value of largest size. A coupling is the size of eQVzz/h, for the isotope's tabulated quadrupole moment Q (Stone, IAEA, INDC(NDS)-0833, 2021).", "Spin–orbit coupling is left out, which can move the gradients at and beside Ir. In our tests it moved some heavy elements' by next to nothing, and Bi's in Bi₂Se₃ by over half."], "caution": "Some of these results are doubtful; see the notes after them.", "values": {"sites": {"La": {"Vzz_1e21_V_per_m2": -5.16, "asymmetry": 0.0, "isotope": "139La", "quadrupole_coupling_size_MHz": 25.7, "highest_NQR_line_MHz": 5.5}, "Ir": {"Vzz_1e21_V_per_m2": 16.5, "asymmetry": 0.0, "Vzz_axis": "along c", "isotope": "191Ir", "quadrupole_coupling_size_MHz": 326, "highest_NQR_line_MHz": 163}, "Br": {"Vzz_1e21_V_per_m2": -1.67, "asymmetry": 0.0, "isotope": "79Br", "quadrupole_coupling_size_MHz": 12.5, "highest_NQR_line_MHz": 6.25}}}, "structure": {"cell": {"a": 4.343, "c": 10.591}, "sites": [["La", "2c", 0, 0, 0.1813], ["Ir", "2d", "1/3", "2/3", 0.0046], ["Br", "2d", "1/3", "2/3", 0.6417]], "relaxed_in": "r²SCAN+rVV10", "starting_structure": "a calculated one from the Alexandria database"}, "ground_state": {"method": "r²SCAN+rVV10", "program": "dft", "energy_above_hull_meV_per_atom": 12, "magnetic_order": "none"}, "notes_on_the_results": {"notes": ["By Löwdin's projections in the DFT code, Ir's d orbitals hold 8.03 electrons, and dxy + dx²−y² − (dxz + dyz)/2 − dz² is −0.33, with z along the axis of Vzz. These counts move charge from anions to cations, so they compare only between sites with like neighbours, and to about 0.03 electron. A positive imbalance makes Vzz more positive, but uneven p orbitals, which aren't counted, often outweigh it.", "The gradient at Ir is less sure than the known error says.", "At La and Br, a coarser mesh of k-points may change the gradient by up to a quarter, or by 0.04 × 10²¹ V/m² where it is small.", "The remaining notes are on the crystal's structure and ground state.", "The crystal's relaxation began in space group C2/m with 6 atoms in the primitive cell, and ended within 0.03 Å of the higher symmetry of space group P-3m1."]}, "run_times": {"this_property": ["r²SCAN+rVV10 single point with electric field gradients (6 atoms, 2,420 k-points): 4.8 min on 4 vCPUs (Intel Xeon).", "r²SCAN+rVV10 single point with electric field gradients on a coarser k-mesh as a check (6 atoms, 1,125 k-points): 50 s on 4 vCPUs (Intel Xeon).", "r²SCAN+rVV10 single point (6 atoms, 576 k-points): 27 s on 16 vCPUs (Intel Xeon).", "Together these used 30 vCPU-minutes."]}}